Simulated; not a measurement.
{"formula": "Zn3Fe2Al4O12", "space_group": "C2/m", "property": "effective masses", "method": {"name": "r²SCAN+U without spin–orbit coupling or phonons, as the bare bands' conductivity masses, averaged over each edge's carriers at 300 K", "program": "The DFT code and BoltzTraP2 26.3.1"}, "notes": ["A carrier's mass is the harmonic mean over directions.", "The distance to the next band is the least at one k-point, among the states within 0.1 eV of the edge.", "The moments are held in their order, which a real crystal may have lost at 300 K. Another order, even of nearly the same energy, can halve or double a heavy mass.", "Values are capped at 50 mₑ. A heavier mass is only rough, and the interpolation's noise can make it far too light.", "The calculated cell is nearly 6 copies of a smaller one. That folds the bands, so the next band can be the same one, brought from another wavevector.", "These masses can depend strongly on the U, and with the same U two codes differed by a quarter in one of our tests. Real carriers in such a crystal may hop as small polarons, which are left out.", "The remaining notes are on the crystal's structure and ground state.", "In our tests on oxides, the gap in r²SCAN with a U missed measured ones by 0.5 eV on average, and was about as often too wide as too narrow.", "r²SCAN+U can choose the wrong magnetic order, or give one to a crystal that really has none."], "caution": "Some of these results are doubtful; see the notes after them.", "values": {"electron_mass_mₑ": 23, "electron_masses_by_direction_mₑ": {"along b": 7.8, "at 25° from [101]": "over 50", "at 22° from [10−1]": "over 50"}, "electron_density_of_states_mass_mₑ": 8.7, "effective_density_of_conduction_states_at_300_K_per_cm3": 6.4e+20, "distance_to_the_next_conduction_band_of_its_spin_eV": 0.11, "hole_mass_mₑ": 9.6, "hole_masses_by_direction_mₑ": {"along b": 5.0, "at 11° from [10−1]": 10, "at 30° from the normal to the ab plane": "over 50"}, "hole_density_of_states_mass_mₑ": 9.1, "effective_density_of_valence_states_at_300_K_per_cm3": 6.9e+20, "distance_to_the_next_valence_band_of_its_spin_eV": 0.01}, "structure": {"cell": {"a": 19.255, "b": 5.76, "c": 8.216, "beta": 114.58}, "sites": [["Zn", "4i", 0.0836, 0, 0.7118], ["Zn", "4i", 0.2488, 0, 0.6243], ["Zn", "4i", 0.4162, 0, 0.0407], ["Fe", "2a", 0, 0, 0], ["Fe", "2d", 0, 0.5, 0.5], ["Fe", "4i", 0.332, 0, 0.3339], ["Al", "4e", 0.25, 0.25, 0], ["Al", "4i", 0.1668, 0, 0.1647], ["Al", "8j", 0.0849, 0.2492, 0.3316], ["O", "4i", 0.0119, 0, 0.2554], ["O", "4i", 0.1586, 0, 0.3911], ["O", "4i", 0.1761, 0, 0.9394], ["O", "4i", 0.3223, 0, 0.0795], ["O", "4i", 0.3436, 0, 0.5896], ["O", "4i", 0.4887, 0, 0.736], ["O", "8j", 0.0843, 0.2637, 0.5631], ["O", "8j", 0.0875, 0.2257, 0.1024], ["O", "8j", 0.2458, 0.2279, 0.2278]], "relaxed_in": "r²SCAN+U (U = 2.5 eV on Fe)", "starting_structure": "a guess, made by putting other elements into another crystal's structure, and relaxing or resizing it with learned potentials"}, "ground_state": {"method": "r²SCAN+U", "program": "dft", "energy_above_hull_meV_per_atom": 11, "magnetic_order": "antiferromagnetic"}, "notes_on_the_results": {"notes": ["Electrons: 7.82 mₑ along b, 330 at 25° from [101] and over 36000 at 22° from [10−1], with a harmonic mean of 22.9. Their density-of-states mass, with all bands and valleys, is 8.69 mₑ. At the edge's own wavevector, the next band of its spin lies 0.16 eV higher. Among the states within 0.1 eV of the edge, that vertical distance falls to about 0.11 eV.", "Holes: 5.01 mₑ along b, 10.4 at 11° from [10−1] and 55 at 30° from the normal to the ab plane, with a harmonic mean of 9.55. Their density-of-states mass, with all bands and valleys, is 9.08 mₑ. At the edge's own wavevector, the next band of its spin lies 0.05 eV lower. Among the states within 0.1 eV of the edge, that vertical distance falls to about 0.01 eV."], "on_the_method": {"known_error": "We have no test on magnets or on bands as narrow as its electrons' and holes', whose masses depend strongly on the functional and the U, and whose real carriers often hop as small polarons."}}, "run_times": {"this_property": ["r²SCAN+U single point with band energies, 11 runs (84 atoms, 64 k-points, spin-polarised): from 94 s (bands at 1 k-point) to 7.0 min (bands at 108 k-points) on 16 vCPUs (AMD EPYC), summing to 61 min.", "BoltzTraP2, band interpolation and Boltzmann transport (84 atoms, 40 bands, 290 irreducible k-points): 11 s on 4 vCPUs (AMD EPYC).", "Together these used 16 vCPU-hours."]}}